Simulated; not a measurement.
{"series": "Interstitials at the 90° Shockley partial (double period) in Si", "what_changes": "the defect", "about": "These values are gathered from the members' own records, and the series may have further members that aren't given here. A pair of members is compared in the methods that have both. The methods disagree on it if two put it in opposite orders, each by more than any stated margin, and it's otherwise too close to tell if one is within that margin. Signs are counted likewise. A percentage is null where the mean size is within the margin. Agreement between methods doesn't show that they're right.", "quantities": [{"quantity": "the binding energy at the best place found, with the Fermi level at mid-gap unless a note says otherwise, in eV (positive for attraction)", "methods_and_checks": ["Plane-wave PAW DFT, on periodic arrays of dislocations 1 to 4 nm apart. r²SCAN relaxed the structures, and the other methods are single points. This kind of calculation missed its small check against measurements. In Si, r²SCAN binds neutral O 44% and neutral B 90% more strongly than measured, and neutral Au 53% more weakly, though measurements average over sites. A weaker check of sites, mostly against images of nitride alloys, passed with 9 of 10: in eight cases in GaN, AlN and diamond (four from one experiment) r²SCAN puts the solute on the observed side of the core, as its size alone would, and in GaN it picks the dislocation that gathers more Al, but not the one that gathers more Mg. Binding energies in other hosts, and the charge levels, are unchecked."], "members": [{"member": "H", "note": "Its charge is +1 at the core and +1 in the perfect crystal.", "r²SCAN": 0.44, "HSE06": 0.4, "dielectric-dependent r²SCAN hybrid": 0.43}, {"member": "He", "r²SCAN": 0.56, "HSE06": 0.53, "dielectric-dependent r²SCAN hybrid": 0.56}, {"member": "Li", "note": "Its charge is +1 at the core and +1 in the perfect crystal.", "r²SCAN": 0.33, "HSE06": 0.3, "dielectric-dependent r²SCAN hybrid": 0.32}, {"member": "Be", "note": "Its charge is 0 at the core and +1 in the perfect crystal.", "r²SCAN": 0.62, "HSE06": 0.67, "dielectric-dependent r²SCAN hybrid": 0.63}, {"member": "B", "note": "Its charge is 0 at the core and +1 in the perfect crystal. Its record lists doubts.", "r²SCAN": 2.01, "HSE06": 1.94, "dielectric-dependent r²SCAN hybrid": 2.11}, {"member": "C", "r²SCAN": 1.86, "HSE06": 1.87, "dielectric-dependent r²SCAN hybrid": 1.9}, {"member": "N", "r²SCAN": 1.72, "HSE06": 1.73, "dielectric-dependent r²SCAN hybrid": 1.76}, {"member": "O", "note": "Its record lists doubts.", "r²SCAN": 1.06, "HSE06": 1.07, "dielectric-dependent r²SCAN hybrid": 1.09}, {"member": "F", "note": "Its charge is +1 at the core and +1 in the perfect crystal.", "r²SCAN": 0.85, "HSE06": 0.85, "dielectric-dependent r²SCAN hybrid": 0.86}, {"member": "Na", "note": "Its charge is +1 at the core and +1 in the perfect crystal.", "r²SCAN": 1.33, "HSE06": 1.31, "dielectric-dependent r²SCAN hybrid": 1.33}, {"member": "Mg", "note": "Its charge is +1 at the core and +2 in the perfect crystal.", "r²SCAN": 0.84, "HSE06": 0.77, "dielectric-dependent r²SCAN hybrid": 0.78}, {"member": "Al", "note": "Its charge is +1 at the core and +1 in the perfect crystal.", "r²SCAN": 1.08, "HSE06": 1.22, "dielectric-dependent r²SCAN hybrid": 1.12}, {"member": "Si", "note": "Its charge is 0 at the core and +2 in the perfect crystal.", "r²SCAN": 2.04, "HSE06": 2.0, "dielectric-dependent r²SCAN hybrid": 2.12}, {"member": "S", "r²SCAN": 1.89, "HSE06": 1.87, "dielectric-dependent r²SCAN hybrid": 1.94}, {"member": "Cl", "note": "Its charge is +1 at the core and +1 in the perfect crystal.", "r²SCAN": 1.77, "HSE06": 1.75, "dielectric-dependent r²SCAN hybrid": 1.81}, {"member": "Ar", "r²SCAN": 3.09, "HSE06": 2.99, "dielectric-dependent r²SCAN hybrid": 3.12}, {"member": "K", "note": "Its charge is +1 at the core and +1 in the perfect crystal.", "r²SCAN": 2.87, "HSE06": 2.78, "dielectric-dependent r²SCAN hybrid": 2.88}, {"member": "Ca", "note": "Its charge is +2 at the core and +2 in the perfect crystal.", "r²SCAN": 2.08, "HSE06": 2.03, "dielectric-dependent r²SCAN hybrid": 2.09}, {"member": "Ti", "note": "Its charge is +1 at the core and +1 in the perfect crystal.", "r²SCAN": 0.42, "HSE06": 0.42, "dielectric-dependent r²SCAN hybrid": 0.42}, {"member": "V", "note": "Its charge is +1 at the core and +1 in the perfect crystal.", "r²SCAN": 0.38, "HSE06": 0.43, "dielectric-dependent r²SCAN hybrid": 0.41}, {"member": "Cr", "note": "Its charge is +1 at the core and +1 in the perfect crystal.", "r²SCAN": 0.4, "HSE06": 0.5, "dielectric-dependent r²SCAN hybrid": 0.45}, {"member": "Mn", "note": "Its charge is +1 at the core and +1 in the perfect crystal.", "r²SCAN": 0.33, "HSE06": 0.4, "dielectric-dependent r²SCAN hybrid": 0.38}, {"member": "Fe", "note": "Its charge is +1 at the core and +1 in the perfect crystal.", "r²SCAN": 0.2, "HSE06": 0.16, "dielectric-dependent r²SCAN hybrid": 0.18}, {"member": "Ni", "r²SCAN": 0.63, "HSE06": 0.58, "dielectric-dependent r²SCAN hybrid": 0.63}, {"member": "Cu", "note": "Its charge is +1 at the core and +1 in the perfect crystal.", "r²SCAN": 0.39, "HSE06": 0.38, "dielectric-dependent r²SCAN hybrid": 0.38}, {"member": "Zn", "note": "Its charge is 0 at the core and +1 in the perfect crystal.", "r²SCAN": 1.07, "HSE06": 1.12, "dielectric-dependent r²SCAN hybrid": 1.06}, {"member": "Ga", "note": "Its charge is +1 at the core and +1 in the perfect crystal.", "r²SCAN": 1.21, "HSE06": 1.36, "dielectric-dependent r²SCAN hybrid": 1.25}, {"member": "Ge", "note": "Its charge is 0 at the core and +2 in the perfect crystal. Its record lists doubts.", "r²SCAN": 2.07, "HSE06": 2.02, "dielectric-dependent r²SCAN hybrid": 2.14}, {"member": "As", "note": "Its charge is +1 at the core and 0 in the perfect crystal. Its record lists doubts.", "r²SCAN": 2.87, "HSE06": 2.91, "dielectric-dependent r²SCAN hybrid": 2.95}, {"member": "Zr", "note": "Its charge is +1 at the core and +1 in the perfect crystal.", "r²SCAN": 0.96, "HSE06": 0.94, "dielectric-dependent r²SCAN hybrid": 0.93}, {"member": "Mo", "r²SCAN": 0.39, "HSE06": 0.37, "dielectric-dependent r²SCAN hybrid": 0.37}, {"member": "Ru", "r²SCAN": 0.52, "HSE06": 0.55, "dielectric-dependent r²SCAN hybrid": 0.52}, {"member": "Pd", "r²SCAN": 0.81, "HSE06": 0.82, "dielectric-dependent r²SCAN hybrid": 0.83}, {"member": "Ag", "note": "Its charge is +1 at the core and +1 in the perfect crystal.", "r²SCAN": 1.01, "HSE06": 1.0, "dielectric-dependent r²SCAN hybrid": 1.01}, {"member": "La", "note": "Its charge is +1 at the core and +1 in the perfect crystal.", "r²SCAN": 2.81, "HSE06": 2.83, "dielectric-dependent r²SCAN hybrid": 2.94}, {"member": "Hf", "note": "Its charge is +1 at the core and +1 in the perfect crystal. Its record lists doubts.", "r²SCAN": 0.94, "HSE06": 0.98, "dielectric-dependent r²SCAN hybrid": 0.93}, {"member": "Ta", "r²SCAN": 0.8, "HSE06": 0.83, "dielectric-dependent r²SCAN hybrid": 0.8}, {"member": "W", "r²SCAN": 0.48, "HSE06": 0.5, "dielectric-dependent r²SCAN hybrid": 0.47}, {"member": "Pt", "r²SCAN": 1.23, "HSE06": 1.22, "dielectric-dependent r²SCAN hybrid": 1.24}, {"member": "Au", "note": "Its charge is +1 at the core and +1 in the perfect crystal.", "r²SCAN": 1.45, "HSE06": 1.45, "dielectric-dependent r²SCAN hybrid": 1.44}], "agreement": {"margin": 0.03, "all methods": {"on_each_member's_sign": {"agree": 40, "disagree": 0}, "on_each_pair's_order": {"agree": 728, "disagree": 4, "too_close_to_tell": 48}}, "HSE06 against r²SCAN": {"on_each_member's_sign": {"agree": 40, "disagree": 0}, "on_each_pair's_order": {"agree": 731, "disagree": 4, "too_close_to_tell": 45}, "mean_difference": 0.001, "mean_absolute_difference_as_percent_of_the_mean_size": 3.4, "mean_absolute_difference_in_changes_between_members_as_percent_of_their_mean_size": 6.7}, "dielectric-dependent r²SCAN hybrid against r²SCAN": {"on_each_member's_sign": {"agree": 40, "disagree": 0}, "on_each_pair's_order": {"agree": 741, "disagree": 1, "too_close_to_tell": 38}, "mean_difference": 0.0193, "mean_absolute_difference_as_percent_of_the_mean_size": 2.4, "mean_absolute_difference_in_changes_between_members_as_percent_of_their_mean_size": 4.6}}}]}